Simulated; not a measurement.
{"formula": "ZrMoAl", "space_group": "Amm2", "property": "optical response and colour of a metal", "method": {"name": "r²SCAN", "program": "dft", "known_error": "In our tests on 21 metals, its reflectance near 633 nm missed the measured one by 4 percentage points in the median, but by 19 to 28 in copper, TiN and AuAl₂, and in an earlier test by 38 in VN."}, "notes": ["The spectrum is that of independent particles, without local fields or spin–orbit coupling. The free electrons' damping isn't calculated, but taken as 0.1 eV. The transitions between bands are smeared by 0.1 eV, and their lifetimes, which would smooth peaks and dips, are left out.", "A reflectance is a flat surface's at normal incidence, and the colour is that of its mirror reflection in daylight. They and ε are means over polarisations. The film is free-standing and has that mean ε, and the sunlight is AM1.5G. The sphere is far smaller than the wavelength, and a value for a range is a mean over photon energy.", "The lowest plasmon is taken as the first energy at which ε₁ rises through zero with an ε₂ under 2, or under 5 if that zero is sharp. The strongest peak of energy loss can lie far higher. Over 8 eV ε₁ often grazes zero, so the plasmon can be many eV wide, and another zero could have counted. Its energy hasn't been tested against measurement."], "structure": {"cell": {"a": 8.835, "b": 5.286, "c": 9.187}, "sites": [["Zr", "4c", 0.1853, 0, 0], ["Zr", "4c", 0.3145, 0, 0.3344], ["Mo", "2a", 0, 0, 0.5014], ["Mo", "2b", 0.5, 0, 0.8371], ["Mo", "4d", 0, 0.2431, 0.2575], ["Al", "4c", 0.2509, 0, 0.6733], ["Al", "4e", 0.5, 0.2455, 0.0826]], "relaxed_in": "r²SCAN", "starting_structure": "a calculated one from the Materials Project"}, "values": {"unscreened_plasma_energy_of_free_electrons_eV": 2.35, "least_unscreened_plasma_energy_over_polarisations_eV": 2.18, "polarisation_of_plasmon_and_onset": "along b", "lowest_plasmon_eV": 18.36, "interband_onset_eV": null, "reflectance_percent": {"450 nm": 56, "550 nm": 57, "633 nm": 61, "650 nm": 61}, "permittivity_at_633_nm": {"ε1": -3.8, "ε2": 26}, "interband_ε2": {"0.5 eV": 101, "0.75 eV": 60, "1 eV": 49, "1.25 eV": 38, "1.5 eV": 33, "2 eV": 25, "3 eV": 17, "5 eV": 8.8}, "plasmonic_quality_−ε1/ε2_at_633_nm": 0.14, "colour_CIELAB": {"L*": 81, "a*": 2, "b*": 2, "C*": 2}, "sunlight_absorbed_by_an_opaque_piece_percent": 38, "daylight_through_a_10_nm_film_percent": 19, "width_of_hyperbolic_range_eV": 0.0, "absorption_of_a_small_sphere_in_water_um2_per_um3": {"400 to 700 nm": 13, "700 to 1350 nm": 4.0}, "mean_interband_ε2_from_800_to_2500_nm": 52}, "ground_state": {"method": "r²SCAN", "program": "dft", "energy_above_hull_meV_per_atom": 22, "magnetic_order": "none"}, "notes_on_the_results": {"notes": ["The free electrons' plasma energy is 2.35 eV (2.2 along a, 2.4 along b and 2.4 along c). The plasmon is given for light polarised along b, where the crystal conducts best. That polarisation's ε₁ first rises through zero at 1.58 eV, but with an ε₂ of 28 that is too damped to count as a plasmon. The lowest zero that is sharp, or has little loss, is the plasmon at 18.36 eV.", "For light polarised along b, the ε₂ of the transitions between bands is already over 1 at 0.3 eV, the lowest energy that is looked at, so no onset is given. A clear window, in which it stays under 1 just above the plasmon, is looked for only where the plasmon lies under 5 eV.", "At 633 nm, depending on the polarisation, it reflects 59% along a, 61% along b and 62% along c, a contrast of 3 points.", "The absorption of a small sphere of it in water has no strong, clear peak between 0.5 and 5 eV, but rises to 61 μm² per μm³ by 5 eV. The sphere's plasmon needs ε₁ near −3.5 and a small ε₂.", "From 1.42 eV to 1.85 eV, ε₁ is negative for one polarisation and positive for another, and that is the widest of several such stretches. But to count as hyperbolic it has to be larger in size than ε₂ in both, and no such range is 0.05 eV wide. Within that stretch it comes nearest at 1.72 eV, where ε is −3.6 + 29i along a, 3.1 + 29i along b and −1.9 + 34i along c."]}, "run_times": {"this_property": ["r²SCAN single point with independent-particle optics (12 atoms, 320 k-points, 163 bands, k·p interpolation between the k-points): 2.2 min on 4 vCPUs (AMD EPYC 9R45)."]}}